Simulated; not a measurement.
{"material": "amorphous Fe₆₅B₂₅Ta₁₀", "nominal_atomic_percent": {"B": 25.0, "Fe": 65.0, "Ta": 10.0}, "how_its_cells_were_made": "The learned potential PET-OMat-S 1.0 cooled 4 melts of about 100 atoms (starting temperature 3300 to 3800 K) at 90 to 110 K/ps, with its pressure corrected to DFT's, to 45% of their starting temperature, and then to 300 K in a few ps. VASP, in r²SCAN at one k-point, with collinear spin from a ferromagnetic start, then relaxed each glass's atoms and volume at 0 K. So fast a quench leaves more disorder than a real glass has, and the composition may really crystallise or unmix.", "cell": "Number 4 of 4. One cell's values scatter about the glass's.", "atoms_in_the_cell": {"B": 26, "Fe": 67, "Ta": 10}, "structure": {"method": "A learned potential's quench, relaxed in r²SCAN by VASP.", "cubic_cell_side_angstrom": 10.336, "positions_angstrom": {"B": [[1.23, 3.12, 6.29], [3.19, 2.0, 8.35], [5.79, 9.76, 6.08], [1.88, 0.93, 8.91], [3.57, 2.43, 2.47], [3.63, 3.72, 1.19], [5.61, 5.15, 8.89], [3.72, 8.76, 9.7], [3.28, 4.84, 5.32], [8.46, 5.89, 2.68], [8.3, 2.45, 0.35], [0.57, 5.16, 8.4], [7.25, 9.56, 0.68], [5.82, 6.94, 8.1], [7.04, 6.18, 1.74], [10.01, 1.26, 2.99], [2.34, 9.61, 2.64], [7.99, 4.23, 5.38], [2.59, 7.55, 10.15], [5.17, 0.07, 4.47], [0.57, 4.19, 5.12], [7.17, 2.89, 4.7], [10.04, 10.23, 6.13], [0.9, 6.96, 7.75], [5.51, 3.7, 7.68], [3.27, 6.8, 2.99]], "Fe": [[1.71, 5.27, 6.57], [3.13, 1.81, 0.2], [3.17, 0.71, 4.22], [3.69, 9.43, 5.96], [9.22, 6.43, 8.53], [4.41, 5.52, 7.27], [0.72, 6.64, 9.95], [1.73, 8.17, 4.06], [7.6, 7.82, 6.88], [5.21, 10.08, 0.11], [6.05, 7.82, 0.98], [3.79, 8.23, 1.46], [5.38, 1.69, 8.88], [6.38, 0.0, 2.59], [7.16, 6.06, 9.83], [6.76, 4.47, 3.17], [0.15, 9.59, 2.38], [0.21, 5.34, 1.74], [4.02, 4.65, 3.16], [4.23, 8.71, 3.71], [3.29, 3.5, 6.99], [8.8, 2.36, 8.41], [5.5, 9.16, 8.01], [4.09, 0.37, 2.12], [8.74, 0.08, 4.04], [7.89, 2.25, 2.93], [5.43, 5.03, 0.92], [1.66, 5.58, 3.89], [8.94, 6.7, 0.73], [9.92, 2.97, 1.88], [9.38, 4.44, 3.81], [5.53, 6.68, 3.27], [7.71, 6.37, 4.71], [6.88, 3.5, 9.42], [1.24, 2.98, 8.34], [8.53, 0.59, 1.52], [3.5, 6.76, 5.06], [7.2, 2.74, 6.78], [3.58, 0.0, 8.4], [1.84, 3.64, 2.42], [9.46, 4.27, 9.73], [1.35, 8.74, 6.34], [6.78, 8.81, 4.59], [9.37, 8.5, 5.11], [7.35, 8.39, 9.26], [1.5, 4.0, 0.13], [7.53, 0.73, 9.64], [10.05, 6.96, 3.44], [5.53, 7.32, 5.97], [2.65, 3.0, 4.66], [6.9, 0.96, 4.97], [9.9, 6.35, 6.0], [10.33, 0.55, 8.04], [9.72, 4.14, 7.0], [2.92, 5.8, 1.15], [5.26, 2.19, 3.76], [1.36, 7.62, 1.72], [2.16, 9.88, 0.52], [4.08, 3.81, 9.43], [1.48, 9.15, 8.73], [1.67, 1.29, 2.34], [1.9, 1.1, 6.55], [0.92, 0.16, 4.46], [9.67, 8.54, 7.65], [8.02, 4.34, 1.26], [2.52, 5.55, 8.91], [4.56, 6.73, 9.76]], "Ta": [[4.77, 1.55, 6.38], [5.53, 4.49, 5.32], [5.77, 2.45, 1.22], [9.52, 2.15, 5.39], [7.36, 5.3, 7.32], [8.08, 8.27, 2.56], [3.26, 7.63, 7.69], [9.61, 9.04, 10.33], [7.81, 0.1, 7.1], [0.17, 1.46, 0.04]]}}, "density": {"method": "The volume that VASP's r²SCAN gave after the learned potential's quench.", "known_error": "Against 31 measured amorphous metals it was 3% high on average, and its root-mean-square error in a change was 9%.", "g_per_cm3": 8.77}}